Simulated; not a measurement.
{"film": "amorphous In–Ga–Zn oxide (In:Ga:Zn = 1:1:2)", "defect": "an oxygen vacancy", "method": "Plane-wave PAW DFT in VASP 6.6.1, with the potentials In_d, Ga_d_GW, Zn, O and H, at 450 eV, in a periodic amorphous cell of about 72 metal atoms, made self-consistent at the one k-point (¼, ¼, ¼). Each run begins with a rough one in PBEsol, which in a charged cell gives a BRMIX warning, as it starts from neutral atoms. Every run is a single point at a structure that r²SCAN relaxed in our DFT code, in a cell that a learned potential had quenched. A defect's structure is a minimum from a search about one site. It needn't be the lowest there, nor its charge the stable one. The cell has one defect for about 100 O, and a uniform background cancels any charge. Its O are matched to the perfect film's by the least movement, which also names any vacant site, and a distance from the defect is from the nearest of that site and its H. r²SCAN and LAK are meta-GGAs, and HSE06 is a screened hybrid. A shift is a core electron's binding energy, as XPS sees it, less its element's mean in the perfect cell. An initial-state shift has no hole, and is that of the depth of r²SCAN's 1s level, for the metals too. A shift with the hole comes from the cost in total energy of taking an electron from one atom's O 1s, In 3d, Ga 2p or Zn 2p shell and out of the cell, while the valence electrons relax, without spin, and the atoms and the other core electrons are held. That cost less the 1s level's depth is set against its mean over eight O, or two atoms of that metal, drawn at random from the perfect cell, and the difference is added to the initial-state shift. A defect's cell is aligned with the perfect one on the levels of the half of the atoms that lie furthest from the defect. The atoms described are any hydroxyl's O, the nearest metal to any H on metal and, where electrons are trapped, the nearby metal or pair of metals whose spheres gain most s electrons in r²SCAN. Beside an H, those must also match the metals that hold the electrons in our DFT code. If that leaves no O or no metal, the most changed one is added, which is that within 4 Å whose 1s level the defect moves most, up or down. In, Ga and Zn count as bonded to O within 2.65, 2.35 and 2.5 Å, and to H within 2.45, 2.2 and 2.25, and H to O within 1.3.", "film's_making": "The film is modelled by 8 cubic, periodic and stoichiometric cells of 162 atoms, with no surface and no hydrogen of their own. A learned potential cooled each from a melt, at 30 K/ps from 1,900 to 700 K, at no pressure. Most compositions were cooled more slowly, but those like this one then tend to crystallise. r²SCAN relaxed the cells to zero pressure, though a cube keeps a shear stress of about 1 GPa, and aged them: it put a vacancy (neutral, and +2) or a proton at each O, or a hydride beside each metal atom, relaxed, undid that and relaxed again, and kept any form that was over 0.04 eV lower with no O–O or metal–metal bond. A wider search can still find lower ones. A sputtered or ALD film isn't made so, and its structure may differ.", "known_errors": "An initial-state shift can have the wrong sign beside a defect: in our first 450 or so defects, r²SCAN's hole added 0.4 to 1.0 eV at a hydroxyl, and took 0.3 to 1.0 eV from a metal with trapped electrons, 0.2 ± 0.1 from a hydride's metal and 0.1 ± 0.2 from an O beside a vacancy. Beside a charged defect that was alone, with no free carriers, the shifts would be roughly 0.2 eV higher for each positive charge and lower for each negative one, which can be 100% of them, and that isn't added. The few drawn atoms leave the zero of the shifts with a hole unsure by about 0.04 eV, or 8% of a shift of 0.5 eV. In five defects' cells, a cutoff of 600 eV or four k-points moved r²SCAN's shifts by at most 0.01 eV, or 2% of their mean size. Between gases, such shifts were within about 5% of those of PySCF with all electrons, though each metal had only two or three gases. No larger cell was tried, and no second code has repeated a film.", "lab_check": "Against hydroxyls' measured O 1s shifts in eight crystalline hydroxides and oxyhydroxides, r²SCAN's were 14% (0.16 eV) off on average, mostly too small, which passes our bar of 25%. LAK's and HSE06's were 12% off. In amorphous InGaZnO₄, ZnGa₂O₄ and ZnAl₂O₄, seven separations of O 1s from a metal's line, less the same in that metal's own oxide, were 92% (0.23 eV) off in r²SCAN, which misses that bar, though the sources themselves scatter by 0.1 to 0.3 eV. The shifts of metal–metal bonds in GaSe and InSe had the right sign and were 33% too small, but are too few for a test. No shift at a vacancy or a hydride was checked.", "series": "XPS shifts: oxygen vacancies in amorphous In–Ga–Zn oxide (In:Ga:Zn = 1:1:2)", "cell": {"name": "cell 5, site 79", "atoms_with_no_defect": "In18 Ga18 Zn36 O90", "side_Å": 12.83, "film's_density_g/cm³": 5.67}, "charge": "+2", "metals_about_the_vacant_site_in_the_perfect_film": "In2GaZn", "atoms_within_4_Å_of_the_defect_or_described_below,_by_their_numbers_in_this_cell,_xyz_in_Å": "the vacant site: 0.00 0.00 0.00; In 15: 0.66 -1.52 1.55; Zn 69: -1.41 1.81 0.86; O 155: -2.33 0.68 -0.31; O 78: -1.60 -1.23 1.79; Ga 30: 1.15 2.31 -0.98; In 17: -0.39 -2.19 -1.65; O 154: 1.70 -1.47 -1.61; O 125: -0.06 2.94 0.26; Ga 31: -2.80 -1.02 0.32; O 102: 2.63 1.53 -0.16; O 138: 2.61 -0.99 1.23; O 107: 0.48 -3.12 0.15; O 92: 0.30 1.91 -2.52; O 142: 0.34 0.02 3.21; Zn 49: 3.25 -0.34 -0.83; O 75: -2.35 -2.28 -0.94; Zn 60: -1.67 0.24 3.21; O 130: -0.86 -1.17 -3.33; Zn 44: -0.23 0.57 -3.72", "atoms": [{"line": "O 1s of atom 138", "is": "the most changed O within 4 Å", "neighbours_(and_how_many_O_each_metal_has)": "In at 2.04 Å (5 O), In at 2.12 Å (6 O), In at 2.23 Å (6 O), Zn at 2.25 Å (5 O)", "from_the_defect_Å": 3.05, "in_the_perfect_film": "In at 2.05 Å (6 O), In at 2.08 Å (6 O), In at 2.15 Å (6 O), Zn at 2.49 Å (5 O)", "moved_from_there_Å": 0.16, "initial-state_shift_in_r²SCAN_eV": 0.03, "of_which_the_change_from_the_perfect_film_eV": 0.56, "shift_with_the_hole_eV": {"r²SCAN": -0.24, "LAK": -0.23, "HSE06": -0.21}}, {"line": "Zn 2p of atom 69", "is": "the most changed metal within 4 Å", "neighbours": "O at 1.87, 1.87 and 1.92 Å; nearest metal Zn at 2.83 Å", "from_the_defect_Å": 2.45, "in_the_perfect_film": "O at 1.92, 1.94, 1.97 and 2.06 Å; nearest metal Ga at 2.63 Å", "moved_from_there_Å": 0.42, "initial-state_shift_in_r²SCAN_eV": 1.21, "of_which_the_change_from_the_perfect_film_eV": 0.82, "shift_with_the_hole_eV": {"r²SCAN": 1.0, "LAK": 1.0, "HSE06": 1.06}}], "other_atoms_within_4_Å": {"columns": "the atom (and its neighbours), its distance from the defect in Å, its initial-state shift in r²SCAN, and the change in that from the perfect film, in eV", "rows": ["In 15 (5 O, was 6 O) 2.27 0.55 0.67", "O 155 (InGaZn, was InGaZn2) 2.45 0.54 0.23", "O 78 (InGaZn2) 2.70 0.86 0.48", "Ga 30 (4 O) 2.76 0.01 0.08", "In 17 (5 O, was 6 O) 2.77 0.09 0.17", "O 154 (In2Zn2) 2.77 0.01 0.20", "O 125 (InGaZn) 2.95 0.48 0.44", "Ga 31 (4 O) 3.00 0.00 0.10", "O 102 (InGaZn2) 3.05 0.29 -0.03", "O 107 (In3Zn) 3.16 0.12 0.35", "O 92 (GaZn2) 3.17 -0.44 -0.14", "O 142 (In2Zn2) 3.23 0.48 0.14", "Zn 49 (5 O) 3.37 -0.20 -0.08", "O 75 (InGaZn) 3.40 0.01 0.07", "Zn 60 (4 O) 3.63 0.70 0.21", "O 130 (InZn2) 3.63 -0.51 0.03", "Zn 44 (4 O) 3.77 -0.12 -0.08"]}, "initial-state_shifts_in_r²SCAN_of_the_cell's_89_O": {"mean_change_from_the_perfect_film_of_the_11_within_4_Å_eV": 0.21, "greatest_eV": {"here": 0.92, "at_the_same_sites_in_the_perfect_film": 0.72}, "number_over_+0.8_eV": {"here": 2, "at_the_same_sites_in_the_perfect_film": 0}}, "rough_addition_to_the_shifts_beside_the_defect_if_it_were_alone,_with_no_background_or_free_carriers,_as_a_point_charge_in_the_film's_calculated_static_permittivity_eV": 0.46, "mean_seconds_for_one_hole_on_16_vCPUs,_with_the_last_two_starting_from_r²SCAN's_orbitals": {"the start in PBEsol": 260, "r²SCAN": 456, "LAK": 436, "HSE06": 2546}, "run_times": ["r²SCAN ground state, with core levels and field gradients, in VASP, 2 runs (161 to 162 atoms): 559 to 965 s each on 16 vCPUs (AMD EPYC, Intel Xeon).", "single points with a core hole in r²SCAN, then LAK, then HSE06, in VASP, 2 runs (161 atoms): 3,327 to 4,071 s each on 16 vCPUs (AMD EPYC, Intel Xeon).", "LAK ground state, with core levels and field gradients, in VASP (161 atoms): 808 s on 16 vCPUs (AMD EPYC).", "HSE06 ground state, with core levels and field gradients, in VASP (161 atoms): 3,272 s on 16 vCPUs (AMD EPYC)."]}